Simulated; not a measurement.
{"fragment": "Ti(N(CH3)2)2Cl2", "formula": "TiC4H12N2Cl2", "face": "Al₃Ti(110)", "about": "Part of a network of reactions for the thermal atomic layer deposition of Al3Ti on itself. The slab was cut from the crystal at rev-vdW-DF2's lattice (a = 3.833, c = 8.610 Å), and is 8.1 Å thick, with its lowest 57% of atoms held and Al outermost. In rev-vdW-DF2 it had the lowest surface energy of 23 endings of 9 low-index faces that aren't polar, each in its smallest cell, at chemical potentials midway between those of the film's equilibria with its two neighbouring solids. In rev-vdW-DF2's tests of this slab with Cl, CO and an adatom, a finer k-mesh than the energies' moved an energy of adsorption by up to 0.03 eV (1.9%), a wider cell (where the site was the same) by 0.007 eV (0.5%), and more held layers by 0.07 eV (4.5%), where the percentages are of those energies' mean size.", "method": "Plane-wave PAW DFT. rev-vdW-DF2 made the structures and vibrations, from starts that learned potentials proposed, and r²SCAN+rVV10, optB88-vdW and RPBE are single points on those structures. optB88-vdW is close kin to rev-vdW-DF2, so their agreement shows little, and RPBE has no dispersion, so it binds large fragments too weakly. A star marks what is adsorbed. Each fragment is alone in its cell on a clean face, where a film that grows is crowded and rough. Energies are electronic, with no zero-point energy unless they say so. The slab is Al66Ti18, with its lowest 48 atoms held, in a cell of 1.40 nm² by 25 Å, with a dipole correction. Its k-mesh is 2×2 shifted for structures and 3×3 shifted for energies, which are extrapolated from a Gaussian smearing of 0.2 eV. Each energy had a search for lower electronic states. rev-vdW-DF2's also tested for a magnet, and the other methods have spin only where it found one. Free molecules and solids were relaxed in rev-vdW-DF2 too, in cells and meshes of their own, and each method has one cutoff for them and the slab. Atoms count as bonded within 1.22 times the sum of their covalent radii plus 0.1 Å, and hollows of different stacking aren't told apart. Wavenumbers are with the slab held still, so by the reduced mass the stretch of a bond to one of its atoms is too low, by up to about half where that atom is much the lighter.", "search": "The learned potential PET-MAD relaxed 112 starts, which were made by bringing the free molecule down onto the face, and as that could put its centre on the slab, 72 more that were docked. It then tried 96 changes to the lowest. Another learned potential relaxed 144 more starts. DFT relaxed 2 of the proposed structures.", "known_errors": ["Against 9 binding energies of H, O and small molecules on Ru, Rh and Ir, derived from measurements, the mean absolute error was 0.33 eV (29% of the mean size) in rev-vdW-DF2, 0.49 (43%) in r²SCAN+rVV10, 0.33 (29%) in optB88-vdW and 0.29 (25%) in RPBE. In rev-vdW-DF2, all of them were too strong. RPBE's error is mostly that of NH₃ and two alkanes, which it binds too weakly or not at all. In rev-vdW-DF2, 7 differences between them of over 0.2 eV (0.61 on average) were 25% off, and 100% had the right sign. So rev-vdW-DF2 missed our pass mark (0.2 eV and 25%, with differences under 50% off and 85% right in sign). Trends between faces are barely tested. No measured case had a halogen, a precursor or a large ligand, or was on Mo or a compound.", "In all 26 whole reactions that were checked against tabulated enthalpies (of metal halides, carbonyls and RuO₄), all four methods put the way from the gaseous precursor to the film too far uphill, by a mean 1.6 to 1.9 eV a molecule (47% to 57% of the mean size). Their spread doesn't show this error, and how it's shared among the steps is unknown.", "A random 75 early fragments were searched again, about three times as hard and from another seed. In rev-vdW-DF2 that found a state over 0.1 eV lower (3% of a mean formation energy) in 6 of them, by at most 0.8 eV. The larger ones among them had had about 50 to 65 starts on PET-MAD, where later ones have 112."], "adsorption_energy_eV": {"reaction": "Ti(N(CH3)2)2Cl2(g) → Ti(N(CH3)2)2Cl2*", "rev-vdW-DF2": -2.17, "r²SCAN+rVV10": -2.3, "optB88-vdW": -2.23, "RPBE": -0.17, "range": "2.13 eV, 124% of their mean size (0.13 eV without RPBE)", "signs": "agree"}, "formation_energy_eV": {"reaction": "Ti(solid) + 4 CH4(g) + 2 NH3(g) + 2 HCl(g) → Ti(N(CH3)2)2Cl2* + 6 H2(g)", "rev-vdW-DF2": -2.13, "r²SCAN+rVV10": -1.99, "optB88-vdW": -2.49, "RPBE": 0.87, "range": "3.36 eV, 180% of their mean size (0.50 eV without RPBE)", "signs": "differ, but only by RPBE's"}, "desorption": {"about": "Whole, by detailed balance with an ideal gas, assuming that every collision sticks with no barrier, on 15 sites a nm². It may react sooner. The adsorbate's atoms vibrate harmonically on a rigid slab, with imaginary modes and those under 50 cm⁻¹ raised to that, which understates the entropy of what is loosely bound.", "°C": [200, 300, 400], "rev-vdW-DF2_zero_point_change_on_adsorbing_eV": 0.09, "free_energy_of_adsorption_at_10_Pa_eV": {"rev-vdW-DF2": [-0.4, -0.05, 0.31], "r²SCAN+rVV10": [-0.53, -0.18, 0.18], "optB88-vdW": [-0.46, -0.11, 0.25]}, "log10_rate_constant_per_s": {"rev-vdW-DF2": [-0.5, 3.3, 6.0], "r²SCAN+rVV10": [-1.9, 2.2, 5.0], "optB88-vdW": [-1.2, 2.8, 5.5], "range": [1.4, 1.1, 1.0]}, "unbound_at_this_structure_or_too_weakly_bound_for_a_rate_in": ["RPBE"]}, "in_rev-vdW-DF2": {"bonded": "Ti to 4 Al and 1 Ti; N to 1 Al (×2); Cl to 1 Al (×2)", "bonds_to_the_slab_Å": {"Ti1–Ti(s)": [2.82], "Ti1–Al(s)": [2.92, 2.92, 3.0, 3.0], "N6–Al(s)": [1.97], "N15–Al(s)": [1.97], "Cl20–Al(s)": [2.46], "Cl21–Al(s)": [2.46]}, "own_bonds_Å": {"Ti1–N6": 2.27, "C2–N6": 1.48, "N6–C7": 1.49, "Ti1–N15": 2.27, "C11–N15": 1.48, "N15–C16": 1.49, "Ti1–Cl20": 2.39, "Ti1–Cl21": 2.39}, "bader_charge_e": -1.67, "bader_charges_e": {"Ti1": 1.32, "C2": 0.29, "N6": -1.34, "C7": 0.3, "C11": 0.29, "N15": -1.34, "C16": 0.3, "Cl20": -0.74, "Cl21": -0.74}, "work_function_eV": {"clean": 4.3, "with_it": 3.9}, "d_band_centre_of_the_bonded_atoms_when_clean_eV": 1.23, "largest_move_of_a_slab_atom_Å": 0.17, "wavenumbers_cm-1": "53 71 79 119 128 137 143 175 182 183 203 208 217 237 251 255 265 284 299 301 324 341 351 422 429 519 520 881 885 1007 1008 1063 1064 1087 1088 1120 1121 1192 1192 1383 1383 1412 1413 1420 1422 1436 1436 1442 1444 1451 1452 2871 2873 2895 2897 2929 2929 2948 2949 3020 3020 3023 3023", "poses_and_their_eV_above_it_on_the_structures_mesh": [["Ti to 4 Al and 1 Ti; N to 1 Al (×2); Cl to 1 Al (×2)", 0.0], ["Ti to 4 Al and 1 Ti; N to 1 Al (×2); Cl to 1 Al (×2)", 0.55]], "structure_Å": "Ti1 0.00 0.00 1.60; C2 2.68 1.41 2.70; H3 3.33 2.31 2.72; H4 3.20 0.63 2.14; H5 2.56 1.07 3.74; N6 1.37 1.74 2.10; C7 0.89 2.94 2.83; H8 0.62 2.69 3.87; H9 1.69 3.71 2.85; H10 0.01 3.39 2.34; C11 -2.69 -1.41 2.69; H12 -2.57 -1.06 3.74; H13 -3.33 -2.31 2.72; H14 -3.20 -0.62 2.13; N15 -1.37 -1.74 2.10; C16 -0.89 -2.94 2.84; H17 -0.01 -3.39 2.36; H18 -0.62 -2.68 3.88; H19 -1.69 -3.70 2.86; Cl20 -1.72 1.47 2.37; Cl21 1.72 -1.47 2.37; Ti(s) 0.00 0.00 -1.22; Al(s) -1.40 -2.12 0.16; Al(s) 1.40 2.11 0.16; Al(s) 1.40 -2.13 0.02; Al(s) -1.40 2.12 0.02"}, "run_times": ["a search for a fragment's poses with the learned potential PET-MAD (105 atoms): 1,803 s on 16 vCPUs (Intel Xeon).", "relaxations with a learned potential, and not DFT (105 atoms): 40 s on one shared H100.", "rev-vdW-DF2 relaxation of a slab, 3 runs (84 to 105 atoms): 22 to 258 s each on 16 vCPUs (AMD EPYC).", "rev-vdW-DF2 single point on a slab, with a search for lower electronic states, 3 runs (84 to 105 atoms): 16 to 228 s each on 16 vCPUs (AMD EPYC).", "r²SCAN+rVV10 single point on a slab, with a search for lower electronic states, 2 runs (84 to 105 atoms): 87 to 125 s each on 16 vCPUs (AMD EPYC).", "optB88-vdW single point on a slab, with a search for lower electronic states, 2 runs (84 to 105 atoms): 23 to 208 s each on 16 vCPUs (AMD EPYC, Intel Xeon).", "RPBE single point on a slab, with a search for lower electronic states, 2 runs (84 to 105 atoms): 21 to 131 s each on 16 vCPUs (AMD EPYC, Intel Xeon).", "rev-vdW-DF2 force constants of an adsorbate by finite differences in the DFT code, 4 runs (105 atoms): 813 to 1,628 s each on 16 vCPUs (Intel Xeon)."]}